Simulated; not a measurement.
{"formula": "KCO2N5", "space_group": "P2_1/c", "property": "infrared spectrum", "method": {"name": "r²SCAN, from the harmonic vibrations at Γ and the Born charges", "program": "dft", "known_error": "In our tests of r²SCAN on 200 measured infrared and Raman lines of 41 crystals, half of the frequencies were within 1.6% and nine in ten within 7%, soft ones worst, but no intensity was compared with a measurement."}, "notes": ["By symmetry, the optical modes are 27Ag + 27Bg, seen in Raman spectra alone; and 26Au + 25Bu, seen in infrared spectra alone.", "Only a few kinds of bond are examined in naming a mode's motion, so it may also stretch others.", "The lines are at their harmonic, transverse frequencies. Stability away from Γ wasn't calculated. Intensities are areas, averaged over directions and for a mole of the formula as it's written. A relative one has the largest as 100, and is null where symmetry forbids the line. Brackets give the direction of the field that is absorbed. Only the main shares of the kinetic energy are given.", "The remaining notes are on the crystal's structure and ground state.", "The gap in r²SCAN is typically 20 to 30% too narrow, by our tests."], "caution": "Some of these results are doubtful; see the notes after them.", "structure": {"cell": {"a": 4.799, "b": 13.284, "c": 7.979, "beta": 96.53}, "sites": [["K", "4e", 0.159, 0.1351, 0.258], ["C", "4e", 0.4502, 0.6208, 0.7862], ["O", "4e", 0.2216, 0.1338, 0.8972], ["O", "4e", 0.3549, 0.5155, 0.3287], ["N", "4e", 0.1412, 0.6355, 0.948], ["N", "4e", 0.237, 0.7272, 0.9149], ["N", "4e", 0.2749, 0.5668, 0.8679], ["N", "4e", 0.3633, 0.0771, 0.8201], ["N", "4e", 0.4332, 0.7194, 0.8122]], "relaxed_in": "r²SCAN", "starting_structure": "a measured one from the Crystallography Open Database"}, "values": {"infrared_active_lines": 51, "strongest_line_cm-1": 1419, "its_intensity_km_per_mol": 366, "total_intensity_km_per_mol": 1810, "highest_polar_longitudinal_frequency_cm-1": 1563, "lines": [{"frequency_cm-1": 28, "symmetry": "Ag", "relative_intensity": null, "raman_active": true, "kinetic_energy": "N 57%, K 28%", "motion": "shifts CO₂N₅ groups"}, {"frequency_cm-1": 29, "symmetry": "Au (∥ b)", "relative_intensity": 0, "raman_active": false, "kinetic_energy": "K 35%, N 33%, O 28%"}, {"frequency_cm-1": 37, "symmetry": "Ag", "relative_intensity": null, "raman_active": true, "kinetic_energy": "N 47%, K 33%", "motion": "shifts CO₂N₅ groups"}, {"frequency_cm-1": 47, "symmetry": "Bg", "relative_intensity": null, "raman_active": true, "kinetic_energy": "N 40%, K 35%, O 20%"}, {"frequency_cm-1": 52, "symmetry": "Ag", "relative_intensity": null, "raman_active": true, "kinetic_energy": "N 56%, K 23%, O 15%", "motion": "shifts CO₂N₅ groups"}, {"frequency_cm-1": 55, "symmetry": "Au (∥ b)", "relative_intensity": 0, "raman_active": false, "kinetic_energy": "N 49%, O 35%", "motion": "turns CO₂N₅ groups"}, {"frequency_cm-1": 57, "symmetry": "Bu (⊥ b)", "relative_intensity": 0, "raman_active": false, "kinetic_energy": "O 56%, N 34%", "motion": "turns CO₂N₅ groups"}, {"frequency_cm-1": 60, "symmetry": "Bg", "relative_intensity": null, "raman_active": true, "kinetic_energy": "O 49%, N 31%, K 17%"}, {"frequency_cm-1": 62, "symmetry": "Au (∥ b)", "relative_intensity": 0, "raman_active": false, "kinetic_energy": "N 44%, O 41%", "motion": "shifts CO₂N₅ groups"}, {"frequency_cm-1": 71, "symmetry": "Ag", "relative_intensity": null, "raman_active": true, "kinetic_energy": "O 62%, N 35%", "motion": "turns CO₂N₅ groups"}, {"frequency_cm-1": 74, "symmetry": "Bu (⊥ b)", "relative_intensity": 0, "raman_active": false, "kinetic_energy": "N 58%, O 36%", "motion": "turns CO₂N₅ groups"}, {"frequency_cm-1": 74, "symmetry": "Bg", "relative_intensity": null, "raman_active": true, "kinetic_energy": "N 52%, O 23%, K 19%", "motion": "shifts CO₂N₅ groups"}, {"frequency_cm-1": 85, "symmetry": "Au (∥ b)", "relative_intensity": 0, "raman_active": false, "kinetic_energy": "K 49%, N 38%"}, {"frequency_cm-1": 89, "symmetry": "Ag", "relative_intensity": null, "raman_active": true, "kinetic_energy": "K 41%, N 30%, O 23%"}, {"frequency_cm-1": 91, "symmetry": "Bu (⊥ b)", "relative_intensity": 5, "raman_active": false, "kinetic_energy": "K 45%, N 39%"}, {"frequency_cm-1": 91, "symmetry": "Bg", "relative_intensity": null, "raman_active": true, "kinetic_energy": "N 54%, O 21%, K 17%", "motion": "shifts CO₂N₅ groups"}, {"frequency_cm-1": 98, "symmetry": "Bu (⊥ b)", "relative_intensity": 4, "raman_active": false, "kinetic_energy": "N 57%, K 28%"}, {"frequency_cm-1": 103, "symmetry": "Ag", "relative_intensity": null, "raman_active": true, "kinetic_energy": "K 47%, N 38%"}, {"frequency_cm-1": 107, "symmetry": "Bg", "relative_intensity": null, "raman_active": true, "kinetic_energy": "N 53%, K 33%", "motion": "shifts CO₂N₅ groups"}, {"frequency_cm-1": 107, "symmetry": "Au (∥ b)", "relative_intensity": 1, "raman_active": false, "kinetic_energy": "K 41%, N 29%, O 27%"}, {"frequency_cm-1": 119, "symmetry": "Bg", "relative_intensity": null, "raman_active": true, "kinetic_energy": "K 38%, O 35%, N 24%"}, {"frequency_cm-1": 122, "symmetry": "Bu (⊥ b)", "relative_intensity": 6, "raman_active": false, "kinetic_energy": "N 53%, K 24%, O 22%"}, {"frequency_cm-1": 129, "symmetry": "Au (∥ b)", "relative_intensity": 2, "raman_active": false, "kinetic_energy": "N 34%, O 33%, K 31%"}, {"frequency_cm-1": 130, "symmetry": "Ag", "relative_intensity": null, "raman_active": true, "kinetic_energy": "K 44%, N 28%, O 27%"}, {"frequency_cm-1": 131, "symmetry": "Bg", "relative_intensity": null, "raman_active": true, "kinetic_energy": "K 44%, N 40%, O 16%"}, {"frequency_cm-1": 137, "symmetry": "Bu (⊥ b)", "relative_intensity": 5, "raman_active": false, "kinetic_energy": "N 44%, K 40%"}, {"frequency_cm-1": 139, "symmetry": "Au (∥ b)", "relative_intensity": 1, "raman_active": false, "kinetic_energy": "N 67%, K 30%"}, {"frequency_cm-1": 142, "symmetry": "Ag", "relative_intensity": null, "raman_active": true, "kinetic_energy": "N 79%"}, {"frequency_cm-1": 146, "symmetry": "Bu (⊥ b)", "relative_intensity": 2, "raman_active": false, "kinetic_energy": "O 77%"}, {"frequency_cm-1": 147, "symmetry": "Bg", "relative_intensity": null, "raman_active": true, "kinetic_energy": "N 90%"}, {"frequency_cm-1": 147, "symmetry": "Au (∥ b)", "relative_intensity": 0, "raman_active": false, "kinetic_energy": "O 74%, N 25%", "motion": "turns CO₂N₅ groups"}, {"frequency_cm-1": 152, "symmetry": "Bu (⊥ b)", "relative_intensity": 3, "raman_active": false, "kinetic_energy": "K 90%"}, {"frequency_cm-1": 153, "symmetry": "Ag", "relative_intensity": null, "raman_active": true, "kinetic_energy": "O 83%"}, {"frequency_cm-1": 154, "symmetry": "Bg", "relative_intensity": null, "raman_active": true, "kinetic_energy": "K 43%, O 41%"}, {"frequency_cm-1": 155, "symmetry": "Bg", "relative_intensity": null, "raman_active": true, "kinetic_energy": "K 50%, O 48%"}, {"frequency_cm-1": 160, "symmetry": "Ag", "relative_intensity": null, "raman_active": true, "kinetic_energy": "K 64%, N 24%"}, {"frequency_cm-1": 161, "symmetry": "Au (∥ b)", "relative_intensity": 12, "raman_active": false, "kinetic_energy": "K 64%, N 32%"}, {"frequency_cm-1": 235, "symmetry": "Au (∥ b)", "relative_intensity": 0, "raman_active": false, "kinetic_energy": "N 49%, C 36%", "motion": "bends CO₂N₅ groups"}, {"frequency_cm-1": 241, "symmetry": "Bu (⊥ b)", "relative_intensity": 6, "raman_active": false, "kinetic_energy": "N 48%, C 36%, O 15%", "motion": "bends CO₂N₅ groups"}, {"frequency_cm-1": 243, "symmetry": "Bg", "relative_intensity": null, "raman_active": true, "kinetic_energy": "N 45%, C 34%, O 20%", "motion": "bends CO₂N₅ groups"}, {"frequency_cm-1": 246, "symmetry": "Ag", "relative_intensity": null, "raman_active": true, "kinetic_energy": "N 44%, C 34%, O 21%", "motion": "bends CO₂N₅ groups"}, {"frequency_cm-1": 267, "symmetry": "Bg", "relative_intensity": null, "raman_active": true, "kinetic_energy": "O 48%, N 40%", "motion": "bends CO₂N₅ groups"}, {"frequency_cm-1": 269, "symmetry": "Ag", "relative_intensity": null, "raman_active": true, "kinetic_energy": "O 46%, N 39%", "motion": "bends CO₂N₅ groups"}, {"frequency_cm-1": 269, "symmetry": "Au (∥ b)", "relative_intensity": 0, "raman_active": false, "kinetic_energy": "O 48%, N 40%", "motion": "bends CO₂N₅ groups"}, {"frequency_cm-1": 271, "symmetry": "Bu (⊥ b)", "relative_intensity": 0, "raman_active": false, "kinetic_energy": "O 47%, N 41%", "motion": "bends CO₂N₅ groups"}, {"frequency_cm-1": 465, "symmetry": "Au (∥ b)", "relative_intensity": 0, "raman_active": false, "kinetic_energy": "O 53%, N 46%", "motion": "bends CO₂N₅ groups"}, {"frequency_cm-1": 465, "symmetry": "Bu (⊥ b)", "relative_intensity": 0, "raman_active": false, "kinetic_energy": "O 53%, N 46%", "motion": "bends CO₂N₅ groups"}, {"frequency_cm-1": 466, "symmetry": "Bg", "relative_intensity": null, "raman_active": true, "kinetic_energy": "O 53%, N 46%", "motion": "bends CO₂N₅ groups"}, {"frequency_cm-1": 466, "symmetry": "Ag", "relative_intensity": null, "raman_active": true, "kinetic_energy": "O 53%, N 46%", "motion": "bends CO₂N₅ groups"}, {"frequency_cm-1": 552, "symmetry": "Ag", "relative_intensity": null, "raman_active": true, "kinetic_energy": "N 47%, O 46%", "motion": "bends CO₂N₅ groups"}, {"frequency_cm-1": 552, "symmetry": "Bu (⊥ b)", "relative_intensity": 0, "raman_active": false, "kinetic_energy": "N 47%, O 46%", "motion": "bends CO₂N₅ groups"}, {"frequency_cm-1": 552, "symmetry": "Bg", "relative_intensity": null, "raman_active": true, "kinetic_energy": "N 47%, O 46%", "motion": "bends CO₂N₅ groups"}, {"frequency_cm-1": 554, "symmetry": "Au (∥ b)", "relative_intensity": 0, "raman_active": false, "kinetic_energy": "N 47%, O 46%", "motion": "bends CO₂N₅ groups"}, {"frequency_cm-1": 688, "symmetry": "Au (∥ b)", "relative_intensity": 0, "raman_active": false, "kinetic_energy": "N 78%, C 16%", "motion": "bends CO₂N₅ groups"}, {"frequency_cm-1": 689, "symmetry": "Bu (⊥ b)", "relative_intensity": 5, "raman_active": false, "kinetic_energy": "N 78%, C 16%", "motion": "bends CO₂N₅ groups"}, {"frequency_cm-1": 690, "symmetry": "Bg", "relative_intensity": null, "raman_active": true, "kinetic_energy": "N 78%, C 16%", "motion": "bends CO₂N₅ groups"}, {"frequency_cm-1": 690, "symmetry": "Ag", "relative_intensity": null, "raman_active": true, "kinetic_energy": "N 78%, C 16%", "motion": "bends CO₂N₅ groups"}, {"frequency_cm-1": 751, "symmetry": "Au (∥ b)", "relative_intensity": 0, "raman_active": false, "kinetic_energy": "N 100%", "motion": "bends CO₂N₅ groups"}, {"frequency_cm-1": 751, "symmetry": "Bg", "relative_intensity": null, "raman_active": true, "kinetic_energy": "N 100%", "motion": "bends CO₂N₅ groups"}, {"frequency_cm-1": 752, "symmetry": "Bu (⊥ b)", "relative_intensity": 0, "raman_active": false, "kinetic_energy": "N 100%", "motion": "bends CO₂N₅ groups"}, {"frequency_cm-1": 752, "symmetry": "Ag", "relative_intensity": null, "raman_active": true, "kinetic_energy": "N 100%", "motion": "bends CO₂N₅ groups"}, {"frequency_cm-1": 791, "symmetry": "Bu (⊥ b)", "relative_intensity": 0, "raman_active": false, "kinetic_energy": "N 57%, C 35%", "motion": "bends CO₂N₅ groups"}, {"frequency_cm-1": 791, "symmetry": "Au (∥ b)", "relative_intensity": 0, "raman_active": false, "kinetic_energy": "N 57%, C 35%", "motion": "bends CO₂N₅ groups"}, {"frequency_cm-1": 791, "symmetry": "Ag", "relative_intensity": null, "raman_active": true, "kinetic_energy": "N 57%, C 35%", "motion": "bends CO₂N₅ groups"}, {"frequency_cm-1": 791, "symmetry": "Bg", "relative_intensity": null, "raman_active": true, "kinetic_energy": "N 57%, C 35%", "motion": "bends CO₂N₅ groups"}, {"frequency_cm-1": 849, "symmetry": "Au (∥ b)", "relative_intensity": 3, "raman_active": false, "kinetic_energy": "O 66%, N 31%", "motion": "bends CO₂N₅ groups"}, {"frequency_cm-1": 849, "symmetry": "Bu (⊥ b)", "relative_intensity": 19, "raman_active": false, "kinetic_energy": "O 66%, N 31%", "motion": "bends CO₂N₅ groups"}, {"frequency_cm-1": 852, "symmetry": "Ag", "relative_intensity": null, "raman_active": true, "kinetic_energy": "O 66%, N 30%", "motion": "bends CO₂N₅ groups"}, {"frequency_cm-1": 853, "symmetry": "Bg", "relative_intensity": null, "raman_active": true, "kinetic_energy": "O 67%, N 30%", "motion": "bends CO₂N₅ groups"}, {"frequency_cm-1": 997, "symmetry": "Bu (⊥ b)", "relative_intensity": 22, "raman_active": false, "kinetic_energy": "N 98%", "motion": "stretches N–N antisymmetrically"}, {"frequency_cm-1": 997, "symmetry": "Au (∥ b)", "relative_intensity": 5, "raman_active": false, "kinetic_energy": "N 98%", "motion": "stretches N–N antisymmetrically"}, {"frequency_cm-1": 1001, "symmetry": "Ag", "relative_intensity": null, "raman_active": true, "kinetic_energy": "N 98%", "motion": "stretches N–N antisymmetrically"}, {"frequency_cm-1": 1003, "symmetry": "Bg", "relative_intensity": null, "raman_active": true, "kinetic_energy": "N 98%", "motion": "stretches N–N antisymmetrically"}, {"frequency_cm-1": 1061, "symmetry": "Bu (⊥ b)", "relative_intensity": 0, "raman_active": false, "kinetic_energy": "N 93%", "motion": "bends CO₂N₅ groups"}, {"frequency_cm-1": 1061, "symmetry": "Ag", "relative_intensity": null, "raman_active": true, "kinetic_energy": "N 93%", "motion": "bends CO₂N₅ groups"}, {"frequency_cm-1": 1062, "symmetry": "Au (∥ b)", "relative_intensity": 4, "raman_active": false, "kinetic_energy": "N 93%", "motion": "bends CO₂N₅ groups"}, {"frequency_cm-1": 1063, "symmetry": "Bg", "relative_intensity": null, "raman_active": true, "kinetic_energy": "N 93%", "motion": "bends CO₂N₅ groups"}, {"frequency_cm-1": 1074, "symmetry": "Bu (⊥ b)", "relative_intensity": 1, "raman_active": false, "kinetic_energy": "N 86%", "motion": "stretches C–N symmetrically"}, {"frequency_cm-1": 1074, "symmetry": "Au (∥ b)", "relative_intensity": 0, "raman_active": false, "kinetic_energy": "N 86%", "motion": "stretches C–N symmetrically"}, {"frequency_cm-1": 1074, "symmetry": "Ag", "relative_intensity": null, "raman_active": true, "kinetic_energy": "N 86%", "motion": "stretches C–N symmetrically"}, {"frequency_cm-1": 1074, "symmetry": "Bg", "relative_intensity": null, "raman_active": true, "kinetic_energy": "N 86%", "motion": "stretches C–N symmetrically"}, {"frequency_cm-1": 1206, "symmetry": "Au (∥ b)", "relative_intensity": 6, "raman_active": false, "kinetic_energy": "N 95%", "motion": "stretches N–N symmetrically"}, {"frequency_cm-1": 1207, "symmetry": "Bu (⊥ b)", "relative_intensity": 32, "raman_active": false, "kinetic_energy": "N 95%", "motion": "stretches N–N symmetrically"}, {"frequency_cm-1": 1208, "symmetry": "Ag", "relative_intensity": null, "raman_active": true, "kinetic_energy": "N 96%", "motion": "stretches N–N symmetrically"}, {"frequency_cm-1": 1209, "symmetry": "Bg", "relative_intensity": null, "raman_active": true, "kinetic_energy": "N 96%", "motion": "stretches N–N symmetrically"}, {"frequency_cm-1": 1213, "symmetry": "Au (∥ b)", "relative_intensity": 3, "raman_active": false, "kinetic_energy": "N 98%", "motion": "stretches N–N"}, {"frequency_cm-1": 1214, "symmetry": "Ag", "relative_intensity": null, "raman_active": true, "kinetic_energy": "N 98%", "motion": "stretches N–N"}, {"frequency_cm-1": 1214, "symmetry": "Bg", "relative_intensity": null, "raman_active": true, "kinetic_energy": "N 98%", "motion": "stretches N–N"}, {"frequency_cm-1": 1214, "symmetry": "Bu (⊥ b)", "relative_intensity": 0, "raman_active": false, "kinetic_energy": "N 98%", "motion": "stretches N–N"}, {"frequency_cm-1": 1341, "symmetry": "Au (∥ b)", "relative_intensity": 13, "raman_active": false, "kinetic_energy": "N 40%, O 34%, C 26%", "motion": "stretches N–O symmetrically"}, {"frequency_cm-1": 1343, "symmetry": "Bu (⊥ b)", "relative_intensity": 36, "raman_active": false, "kinetic_energy": "N 39%, O 34%, C 28%"}, {"frequency_cm-1": 1344, "symmetry": "Ag", "relative_intensity": null, "raman_active": true, "kinetic_energy": "N 38%, O 33%, C 29%"}, {"frequency_cm-1": 1346, "symmetry": "Bg", "relative_intensity": null, "raman_active": true, "kinetic_energy": "N 36%, O 33%, C 31%"}, {"frequency_cm-1": 1417, "symmetry": "Au (∥ b)", "relative_intensity": 27, "raman_active": false, "kinetic_energy": "C 50%, N 44%", "motion": "stretches C–N antisymmetrically"}, {"frequency_cm-1": 1419, "symmetry": "Bu (⊥ b)", "relative_intensity": 100, "raman_active": false, "kinetic_energy": "C 48%, N 45%", "motion": "stretches C–N antisymmetrically"}, {"frequency_cm-1": 1419, "symmetry": "Ag", "relative_intensity": null, "raman_active": true, "kinetic_energy": "C 46%, N 46%", "motion": "stretches C–N antisymmetrically"}, {"frequency_cm-1": 1421, "symmetry": "Bg", "relative_intensity": null, "raman_active": true, "kinetic_energy": "N 46%, C 44%", "motion": "stretches C–N antisymmetrically"}, {"frequency_cm-1": 1444, "symmetry": "Au (∥ b)", "relative_intensity": 41, "raman_active": false, "kinetic_energy": "C 57%, N 36%", "motion": "stretches C–N antisymmetrically"}, {"frequency_cm-1": 1447, "symmetry": "Ag", "relative_intensity": null, "raman_active": true, "kinetic_energy": "C 57%, N 37%", "motion": "stretches C–N antisymmetrically"}, {"frequency_cm-1": 1449, "symmetry": "Bg", "relative_intensity": null, "raman_active": true, "kinetic_energy": "C 57%, N 37%", "motion": "stretches C–N antisymmetrically"}, {"frequency_cm-1": 1451, "symmetry": "Bu (⊥ b)", "relative_intensity": 3, "raman_active": false, "kinetic_energy": "C 61%, N 36%", "motion": "stretches C–N antisymmetrically"}, {"frequency_cm-1": 1531, "symmetry": "Ag", "relative_intensity": null, "raman_active": true, "kinetic_energy": "N 66%, O 27%", "motion": "stretches N–O antisymmetrically"}, {"frequency_cm-1": 1534, "symmetry": "Bg", "relative_intensity": null, "raman_active": true, "kinetic_energy": "N 66%, O 27%", "motion": "stretches N–O antisymmetrically"}, {"frequency_cm-1": 1543, "symmetry": "Au (∥ b)", "relative_intensity": 93, "raman_active": false, "kinetic_energy": "N 66%, O 27%", "motion": "stretches N–O antisymmetrically"}, {"frequency_cm-1": 1558, "symmetry": "Bu (⊥ b)", "relative_intensity": 27, "raman_active": false, "kinetic_energy": "N 67%, O 30%", "motion": "stretches N–O antisymmetrically"}]}, "ground_state": {"method": "r²SCAN", "program": "dft", "energy_above_hull_meV_per_atom": 636, "magnetic_order": "none"}, "notes_on_the_results": {"notes": ["The second strongest line, at 1543 cm⁻¹, is 93% as strong as the strongest, so a small error could make them change places.", "The Born charges, as means over directions and each element's atoms, are 1.26 for K, −0.06 for C, −0.97 for O and 0.15 for N. A line's dipole needn't follow from the mean Born charges, since their principal values run from −0.81 to 0.36 for C, from −1.87 to −0.37 for O and from −0.75 to 2.80 for N.", "The lowest vibration at Γ, at 28 cm⁻¹, is too near zero to tell whether the crystal would distort."]}, "run_times": {"this_property": ["r²SCAN DFPT Γ-point phonons, permittivity and Born charges with their ground state (36 atoms, 20 k-points, further k-points of its own for the field's response): 95 s on 16 vCPUs (AMD EPYC)."]}}